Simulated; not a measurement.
{"step": "Co(tmeda)Cl2* → CoCl2* + tmeda*", "covered_by": "I*, 6 in the cell, or 3.8 a nm²", "abbreviations": {"tmeda": "tetramethylethylenediamine, C6H16N2"}, "face": "CoSi(100)", "about": "Part of a network of reactions for the thermal atomic layer deposition of CoSi on itself. The slab was cut from the crystal at rev-vdW-DF2's lattice (a = 4.419 Å), and is 7.5 Å thick, with its lowest 50% of atoms held and Co and Si outermost. In rev-vdW-DF2 it had the lowest surface energy, by only 1 to 3%, of 29 endings of 6 low-index faces that aren't polar, each in its smallest cell, at chemical potentials midway between those of the film's equilibria with its two neighbouring solids. In rev-vdW-DF2's tests of this slab with Cl, CO and an adatom, a finer k-mesh than the energies' moved an energy of adsorption by up to 0.008 eV (0.5%), a wider cell (where the site was the same) by 0.005 eV (0.3%), and more held layers by 0.01 eV (0.7%), where the percentages are of those energies' mean size. The clean slab has no moment in rev-vdW-DF2, but r²SCAN+rVV10 has a magnetic state that is 20 meV an atom lower, which isn't used.", "method": "Plane-wave PAW DFT in our DFT code. rev-vdW-DF2 made the structures and vibrations, from starts that learned potentials proposed, and r²SCAN+rVV10, optB88-vdW and RPBE are single points on those structures. optB88-vdW is close kin to rev-vdW-DF2, so their agreement shows little. RPBE has no dispersion, so it binds large fragments too weakly, to the slab and to each other. A star marks what is adsorbed. Energies are electronic, with no zero-point energy unless they say so. PET-MAD ran with D3 dispersion. The slab is Co64Si64, with its lowest 64 atoms held, in a cell of 1.56 nm² by 27.5 Å, with a dipole correction. Its k-mesh is 2×2 shifted for structures and 2×2 shifted for energies, which are extrapolated from a Gaussian smearing of 0.2 eV. Each energy had a search for lower electronic states. rev-vdW-DF2's also tested for a magnet, and the other methods have spin only where it found one. In a bond or a structure the slab's atoms are marked (s) and the layer's (l), and z is from the slab's highest atom under the layer alone. Atoms count as bonded within 1.22 times the sum of their covalent radii plus 0.1 Å, and hollows of different stacking aren't told apart. Wavenumbers are with the slab held still, so by the reduced mass the stretch of a bond to one of its atoms is too low, by up to about half where that atom is much the lighter. The layer is held still too, so the stretch of a heavy atom's bond to one of its light atoms can be several times too low. The layer's copies are spectators, and whatever the equation names is added to them. Every structure has that same count, which stay whole on the slab but are arranged anew, and its energy is taken against the layer alone, as its own search arranged it, which needn't be the lowest way. What is added can squeeze the spectators into the rest of a small cell, which can cost more than on a wide face at this coverage. Only a metal atom that is added, bare or in a complex, may bond to spectators, and not if one of its ligands is their like. Any other bond to one counts as another species, and so as another step. Whether such a layer would form, or last at a process's temperature, isn't tested here. Each reactant and product is at its lowest found, in a cell of its own with the whole layer. But Co(tmeda)Cl2* was sought by landing the free molecule, so a lower form may lie behind a barrier. A path may pass through such a form, and the values still count from the given one.", "the_layer_alone_in_rev-vdW-DF2": {"copies_by_their_bonds": {"I to 1 Co and 1 Si": 6}}, "search": "The learned potential PET-MAD began 32 scans, tried tops in 128 further arrangements of the spectators, and refined the lowest. DFT tried 1 of its lowest paths, and a lower one may exist. Moves between sites, of the spectators too, are taken to be faster than the step.", "known_errors": ["Against 15 barriers of small molecules on Ru, Rh, Ir and NiAl, derived from measurements (three are those of functionals that match molecular beams, one of them RPBE), the mean absolute error was 0.41 eV (46% of the mean size) in rev-vdW-DF2, 0.50 (55%) in r²SCAN+rVV10, 0.35 (39%) in optB88-vdW and 0.16 (18%) in RPBE. On average rev-vdW-DF2 put the 7 from the gas 0.56 eV (77%) too low, the 5 splittings on the surface 0.29 eV (31%) too low and the 3 recombinations 0.28 eV (22%) too high. In rev-vdW-DF2, 29 differences between them of over 0.2 eV (0.87 on average) were 58% off, and 86% had the right sign. So rev-vdW-DF2 missed our pass mark (0.2 eV and 25%, with differences under 50% off and 85% right in sign). RPBE met it. Trends between faces are barely tested. No measured case had a halogen, a precursor or a large ligand, or was on Mo or a silicide.", "In all 26 whole reactions that were checked against tabulated enthalpies (of metal halides, carbonyls and RuO₄), all four methods put the way from the gaseous precursor to the film too far uphill, by a mean 1.6 to 1.9 eV a molecule (47% to 57% of the mean size). Their spread doesn't show this error, and how it's shared among the steps is unknown.", "That check is of clean faces. Among spectators only two values were checked, water's binding among O on Ru and CO's barrier to burning among O on Rh (with 0.44 of a layer, against the measured 0.5), and the mean absolute error was 0.18 eV (20% of the mean size) in rev-vdW-DF2, 0.33 (37%) in r²SCAN+rVV10, 0.18 (21%) in optB88-vdW and 0.27 (30%) in RPBE. These are too few for a pass.", "A lower arrangement may exist. A fragment that is no step's reactant has seldom had such a start.", "Of 161 random states and tops on covered faces, a search twice as long from another seed found one lower by over 0.1 eV for 29 (18%), by 1.12 eV at most, and only a higher one for 25. It found one for 1 of the 2 that had none.", "In 14 random cases with no spin in the narrower cells, VASP's r²SCAN+rVV10 gave the saddles' heights over their two ends within 0.008 eV of this program's on average (1.0% of their mean size), and 0.04 eV at worst."], "outcome": "On the lowest proposed path DFT couldn't converge this step's saddle, so the barrier is only an estimate, which may be too high or too low. The top is no stationary point: DFT relaxed it with its reacting coordinates held where PET-MAD's path was highest, and with springs on any other bond within the adsorbate that was about to part. ", "in_rev-vdW-DF2": {"apart": {"Co(tmeda)Cl2*": "Co to 1 Si; Cl to 1 Co (×2)"}, "at_the_top": {"bonds_to_the_slab_Å": {"Co1–Si(s)": [2.13], "Co1–Co(s)": [2.49, 2.58, 2.67], "Cl26–Co(s)": [2.22], "Cl27–Co(s)": [2.24]}, "own_bonds_Å": {"C2–N6": 1.45, "N6–C7": 1.45, "N6–C11": 1.46, "C11–C14": 1.52, "C14–N17": 1.46, "N17–C18": 1.45, "N17–C22": 1.45, "Co1–Cl26": 2.16, "Co1–Cl27": 2.17}, "bader_charge_e": -0.58, "bader_charges_e": {"Co1": 0.23, "C2": 0.34, "N6": -0.95, "C7": 0.33, "C11": 0.35, "C14": 0.35, "N17": -0.94, "C18": 0.34, "C22": 0.34, "Cl26": -0.46, "Cl27": -0.47}, "work_function_eV": {"the_layer_alone": 5.19, "with_it": 4.79}, "moment_of_the_cell_μB": 0.8, "wavenumbers_cm-1": "14 21 41 55 66 77 80 94 97 106 126 134 147 185 218 222 233 255 270 276 292 297 309 336 349 362 416 424 444 576 770 774 916 936 1018 1028 1031 1034 1067 1073 1082 1111 1116 1145 1226 1237 1254 1270 1287 1342 1367 1386 1387 1406 1411 1417 1420 1424 1429 1430 1435 1441 1444 1451 1457 2774 2800 2805 2805 2809 2816 2951 2964 2966 2969 2983 2990 3014 3016 3021 3026", "to_the_nearest_spectators_Å": ["H4–I(l) 3.15", "Cl26–I(l) 3.73", "Cl27–I(l) 3.78"]}}, "notes": ["On the clean face's lowest proposed path DFT found no saddle, as it only rises towards the products, so there is no top to compare.", "Co(tmeda)Cl2* is bound differently on the clean face (Co to 2 Co and 2 Si; N to 1 Co; Cl to 1 Co (×2)), so the two faces' values are of unlike states.", "Where a top lies below the reactants or the products, the barrier is only the rise to the higher of those."], "doubts": ["The barrier to getting through the layer from the gas has no estimate here, and may be what limits this step.", "Some of these results are doubtful; see the notes after them."], "notes_on_the_results": {"doubts": ["Co(tmeda)Cl2* has a moment, but r²SCAN+rVV10 would make the whole slab a magnet. So that method ran without spin, and its energy includes rev-vdW-DF2's change with spin, of -0.37 eV.", "Co(tmeda)Cl2* on the clean face has a moment, but r²SCAN+rVV10 would make the whole slab a magnet. So that method ran without spin, and its energy includes rev-vdW-DF2's change with spin, of -0.00 eV.", "The top has a moment, but r²SCAN+rVV10 would make the whole slab a magnet. So that method ran without spin, and its energy includes rev-vdW-DF2's change with spin, of -0.01 eV."]}, "run_times": ["a search for a fragment's layers with the learned potential PET-MAD (144 atoms): 2,284 s on 16 vCPUs (AMD EPYC).", "anneals by molecular dynamics, and relaxations with a learned potential, and not DFT (134 atoms): 41 s on one shared H100.", "relaxations with a learned potential, and not DFT (134 atoms): 2 s on one shared H100.", "rev-vdW-DF2 relaxation of a slab in our DFT code, 5 runs (134 atoms): 81 to 183 s each on 16 vCPUs (AMD EPYC, Intel Xeon).", "rev-vdW-DF2 single point on a slab in our DFT code, with a search for lower electronic states, 5 runs (134 to 161 atoms): 124 to 4,796 s each on 16 vCPUs (Intel Xeon).", "a search for a fragment's poses with the learned potential PET-MAD (155 atoms): 836 s on 16 vCPUs (AMD EPYC).", "a search for a step's saddles with the learned potential PET-MAD, 2 runs (155 to 161 atoms): 4,291 to 6,295 s each on 16 vCPUs (AMD EPYC, Intel Xeon).", "a search for a fragment's poses among spectators with the learned potential PET-MAD (161 atoms): 2,022 s on 16 vCPUs (Intel Xeon).", "rev-vdW-DF2 search for a saddle and its ends in our DFT code, with the learned potential PET-MAD choosing the steps (161 atoms): 37,862 s on 16 vCPUs (Intel Xeon).", "r²SCAN+rVV10 single point on a slab in our DFT code, with a search for lower electronic states, 2 runs (134 to 161 atoms): 298 to 414 s each on 16 vCPUs (Intel Xeon).", "optB88-vdW single point on a slab in our DFT code, with a search for lower electronic states, 2 runs (134 to 161 atoms): 77 to 958 s each on 16 vCPUs (AMD EPYC, Intel Xeon).", "RPBE single point on a slab in our DFT code, with a search for lower electronic states, 2 runs (134 to 161 atoms): 64 to 1,474 s each on 16 vCPUs (AMD EPYC, Intel Xeon).", "rev-vdW-DF2 force constants of an adsorbate by finite differences in our DFT code, 5 runs (161 atoms): 2,229 to 7,459 s each on 16 vCPUs (Intel Xeon)."]}